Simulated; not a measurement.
{"step": "CH3CHCHC* → CH2CHCHC* + H*", "face": "Ru(10-11)", "about": "Part of a network of reactions for the thermal atomic layer deposition of Ru on itself. The slab was cut from the crystal at rev-vdW-DF2's lattice (a = 2.711, c = 4.276 Å), and is 6.5 Å thick, with its lowest 50% of atoms held. In rev-vdW-DF2 its surface energy is 10% above that of the lowest face that was tried, (0001). In rev-vdW-DF2's tests of this slab with Cl, CO and an adatom, a finer k-mesh than the energies' moved an energy of adsorption by up to 0.02 eV (1.0%), a wider cell (where the site was the same) by 0.008 eV (0.4%), and more held layers by 0.09 eV (4.8%), where the percentages are of those energies' mean size.", "method": "Plane-wave PAW DFT in our DFT code. rev-vdW-DF2 made the structures and vibrations, from starts that learned potentials proposed, and r²SCAN+rVV10, optB88-vdW and RPBE are single points on those structures. optB88-vdW is close kin to rev-vdW-DF2, so their agreement shows little, and RPBE has no dispersion, so it binds large fragments too weakly. A star marks what is adsorbed. Each fragment is alone in its cell on a clean face, where a film that grows is crowded and rough. Energies are electronic, with no zero-point energy unless they say so. The slab is Ru56, with its lowest 28 atoms held, in a cell of 0.93 nm² by 22.5 Å, with a dipole correction. Its k-mesh is 2×2 shifted for structures and 3×3 for energies, which are extrapolated from a Gaussian smearing of 0.2 eV. Each energy had a search for lower electronic states. rev-vdW-DF2's also tested for a magnet, and the other methods have spin only where it found one. Wavenumbers are with the slab held still, so by the reduced mass the stretch of a bond to one of its atoms is too low, by up to about half where that atom is much the lighter. Reactants and products are each at their lowest found, and apart, from runs that aren't among those timed here. Atoms count as bonded within 1.22 times the sum of their covalent radii plus 0.1 Å, and hollows of different stacking aren't told apart.", "search": "The learned potential PET-MAD began 18 scans and 40 guesses with the bonds half made, and refined the lowest, which it also tried at 24 other places. Another learned potential climbed from 32 copies of the lowest tops. DFT tried 3 of the lowest paths, and a lower one may exist. Moves between sites and conformers are taken to be faster than the step. One calculator jumped between all these structures, which is the likely cause of any warning on its trajectory's energy.", "known_errors": ["Against 15 barriers of small molecules on Ru, Rh, Ir and NiAl, derived from measurements (three are those of functionals that match molecular beams, one of them RPBE), the mean absolute error was 0.41 eV (46% of the mean size) in rev-vdW-DF2, 0.50 (55%) in r²SCAN+rVV10, 0.35 (39%) in optB88-vdW and 0.16 (18%) in RPBE. On average rev-vdW-DF2 put the 7 from the gas 0.56 eV (77%) too low, the 5 splittings on the surface 0.29 eV (31%) too low and the 3 recombinations 0.28 eV (22%) too high. In rev-vdW-DF2, 29 differences between them of over 0.2 eV (0.87 on average) were 58% off, and 86% had the right sign. So rev-vdW-DF2 missed our pass mark (0.2 eV and 25%, with differences under 50% off and 85% right in sign). RPBE met it. Trends between faces are barely tested. No measured case had a halogen, a precursor or a large ligand, or was on Mo or a silicide.", "A random 162 steps were searched again on PET-MAD alone, about three times as hard and from another seed. In rev-vdW-DF2 its top was over 0.1 eV lower (about 14% of a typical barrier) in 24, and that much higher in 11. Only 10 of the lower ones were converged saddles that lead to the products, and those were at most 0.5 eV lower.", "As a test of the program alone, VASP made r²SCAN+rVV10 single points on the same structures for 1099 steps of smaller fragments without spin. Its barriers differed from our DFT code's by a mean 0.004 eV (0.6% of their mean size), and by at most 0.03."], "outcome": "The top is a saddle that was converged on DFT's forces, with a negative curvature along its mode. DFT relaxations from its two sides gave the structures before and after it. Those could stop at 0.05 eV/Å, so either may be a shelf and no true minimum.", "top_above_the_reactants_eV": {"rev-vdW-DF2": 0.29, "r²SCAN+rVV10": 0.28, "optB88-vdW": 0.4, "RPBE": 0.53, "range": "0.25 eV, 67% of their mean size (0.12 eV without RPBE)"}, "reaction_energy_eV": {"rev-vdW-DF2": -0.6, "r²SCAN+rVV10": -0.73, "optB88-vdW": -0.43, "RPBE": -0.23, "range": "0.50 eV, 101% of their mean size (0.30 eV without RPBE)", "signs": "agree"}, "rates": {"about": "By transition-state theory, at kT/h over the highest in free energy of the top and the two sides, with no tunnelling, diffusion or count of equivalent paths. Where two fragments meet, a constant is per site, and is to be multiplied by both coverages. The adsorbate's atoms vibrate harmonically on a rigid slab, with imaginary modes and those under 50 cm⁻¹ raised to that, which understates the entropy of what is loosely bound.", "°C": [200, 300, 400], "forward": {"rev-vdW-DF2_zero_point_change_to_the_top_eV": -0.15, "rev-vdW-DF2_prefactor_over_the_top_at_300_°C_per_s": "1.5e+12", "log10_rate_constant_per_s": {"rev-vdW-DF2": [10.6, 10.9, 11.1], "r²SCAN+rVV10": [10.7, 11.0, 11.2], "optB88-vdW": [9.4, 9.9, 10.3], "RPBE": [8.0, 8.8, 9.3], "range": [2.7, 2.2, 1.9], "range_without_RPBE": [1.3, 1.1, 0.9]}}, "backward": {"rev-vdW-DF2_zero_point_change_to_the_top_eV": 0.02, "rev-vdW-DF2_prefactor_over_the_top_at_300_°C_per_s": "1.6e+13", "log10_rate_constant_per_s": {"rev-vdW-DF2": [3.5, 5.2, 6.4], "r²SCAN+rVV10": [2.2, 4.1, 5.5], "optB88-vdW": [4.0, 5.7, 6.9], "RPBE": [4.8, 6.3, 7.4], "range": [2.6, 2.2, 1.9], "range_without_RPBE": [1.8, 1.6, 1.4]}}}, "in_rev-vdW-DF2": {"apart": {"CH3CHCHC*": "C to 4 Ru; C to 1 Ru (×2)", "CH2CHCHC*": "C to 4 Ru; C to 1 Ru (×2); C to 2 Ru; H to 1 Ru", "H*": "H to 3 Ru"}, "along_the_path": {"before": {"eV_against_the_top_on_the_structures_mesh": -0.1, "parting_C6–H8_Å": 1.19, "bonded": "C to 4 Ru; C to 1 Ru (×3); H to 1 Ru"}, "top": {"eV_against_the_top_on_the_structures_mesh": 0.0, "parting_C6–H8_Å": 1.48, "bonded": "C to 4 Ru; C to 1 Ru (×3); H to 1 Ru"}, "after": {"eV_against_the_top_on_the_structures_mesh": -0.64, "parting_C6–H8_Å": 3.29, "bonded": "C to 4 Ru; C to 1 Ru (×2); C to 2 Ru; H to 1 Ru"}}, "at_the_top": {"bonds_to_the_slab_Å": {"C1–Ru(s)": [2.14, 2.15, 2.15, 2.18], "C2–Ru(s)": [2.2], "C4–Ru(s)": [2.23], "C6–Ru(s)": [2.28], "H8–Ru(s)": [1.71]}, "own_bonds_Å": {"C1–C2": 1.45, "C2–H3": 1.1, "C2–C4": 1.48, "C4–H5": 1.1, "C4–C6": 1.45, "C6–H7": 1.09, "C6–H9": 1.1}, "bader_charge_e": -0.73, "bader_charges_e": {"C1": -0.58, "C2": -0.08, "H3": 0.05, "C4": -0.12, "H5": 0.04, "C6": -0.09, "H7": 0.06, "H8": -0.04, "H9": 0.04}, "work_function_eV": {"clean": 5.2, "with_it": 4.46}, "d_band_centre_of_the_bonded_atoms_when_clean_eV": -1.38, "largest_move_of_a_slab_atom_Å": 0.19, "wavenumbers_cm-1": "826i 100 192 246 338 369 382 412 471 523 552 729 838 870 970 1077 1105 1130 1156 1244 1339 1418 1736 2966 2988 2991 3067", "structure_Å": "C1 0.00 0.00 0.89; C2 1.00 0.53 1.79; H3 0.78 1.35 2.48; C4 2.22 -0.28 2.01; H5 2.05 -1.34 2.25; C6 3.49 0.27 2.44; H7 4.10 -0.37 3.09; H8 4.58 0.29 1.44; H9 3.52 1.33 2.72; Ru(s) 1.19 -1.40 -0.29; Ru(s) 1.22 1.32 -0.26; Ru(s) -1.42 -1.39 0.08; Ru(s) -1.44 1.34 0.04; Ru(s) 3.47 -0.05 0.18"}}, "run_times": ["a search for a fragment's poses with the learned potential PET-MAD (65 atoms): 560 s on 16 vCPUs (Intel Xeon).", "a search for a step's saddles with the learned potential PET-MAD (65 atoms): 713 s on 16 vCPUs (AMD EPYC).", "rev-vdW-DF2 search for a saddle and its ends in our DFT code, with the learned potential PET-MAD choosing the steps (65 atoms): 1,071 s on 16 vCPUs (Intel Xeon).", "rev-vdW-DF2 relaxation of a slab in our DFT code (56 atoms): 27 s on 16 vCPUs (AMD EPYC).", "rev-vdW-DF2 single point on a slab in our DFT code, with a search for lower electronic states, 3 runs (56 to 65 atoms): 19 to 355 s each on 16 vCPUs (AMD EPYC, Intel Xeon).", "r²SCAN+rVV10 single point on a slab in our DFT code, with a search for lower electronic states, 2 runs (56 to 65 atoms): 134 to 482 s each on 16 vCPUs (AMD EPYC, Intel Xeon).", "optB88-vdW single point on a slab in our DFT code, with a search for lower electronic states, 2 runs (56 to 65 atoms): 37 to 45 s each on 16 vCPUs (AMD EPYC).", "RPBE single point on a slab in our DFT code, with a search for lower electronic states, 2 runs (56 to 65 atoms): 65 to 72 s each on 16 vCPUs (Intel Xeon).", "searches for saddles and their ends with a learned potential, and not DFT (65 atoms): 31 s on one shared H100.", "rev-vdW-DF2 force constants of an adsorbate by finite differences in our DFT code, 2 runs (65 atoms): 536 to 647 s each on 16 vCPUs (Intel Xeon)."]}